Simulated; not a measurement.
{"material": "amorphous Ta₇₆Ba₁₇Ti₇ oxide", "family": "optical oxide films and glasses", "design": {"base": "Ta", "second": "Ti", "second_percent": 7, "third": "Ba", "third_percent": 17, "fourth": null, "fourth_percent": 0}, "nominal_atomic_percent": {"Ba": 5.3, "O": 68.85, "Ta": 23.68, "Ti": 2.18}, "method": "One cell of this glass, which learned potentials quenched from the melt and DFT then relaxed. One cell's values scatter about the glass's. Springs kept the hot anions from pairing. So fast a quench leaves more disorder than a real glass has, and the composition may really crystallise or unmix. VASP then calculated the cells in r²SCAN+rVV10 at one k-point, without spin. A cell counts as relaxed if no force is over 0.15 eV/Å. A learned potential proposes how the ions follow a strain or a field, and directions in which it slides are pinned. That can leave one cell's modulus a fifth too high. The moduli are Voigt's averages, an upper bound. Neighbours are counted within 1.32 times the cation's usual distance to its three nearest anions, and their means are over the cations. The mean bond length averages each kind of bond's median. The formation energy is from the elements' crystals and molecules, whose runs had their own cutoff and k-meshes, with no correction. The electrons' responses are plain r²SCAN's. The spectrum is of independent electrons on a finer mesh, with the empty bands raised by HSE06's shift. Tauc's line is fitted where α is 30,000 to 200,000 per cm, and no gap is given where it ends well below the cells' lowest transitions. The index is at 633 nm, from ε∞ in a finite field, with that spectrum's dispersion.", "check_against_measurements": {"summary": "Against measurements on dense films and bulk glasses of oxides and oxynitrides, this method's mean error, and its root-mean-square error in a change, were: density 1% low and 5% (45 cases); Young's modulus 18% low and 21% (29 cases); index 1% high and 3% (34 cases); dielectric constant κ 3% low and 37% (76 cases); Tauc gap 13% low and 23% (31 cases, and 1 with no value). Over amorphous materials of all sorts, they were 1% high and 2% for 50 bond lengths, and 1% high and 13% for 53 coordination numbers. No formation energy or thermal conductivity was compared.", "properties": {"density": {"bar": "met", "least_change_taken_as_resolved": "12%"}, "Young's modulus": {"bar": "missed, with an error in a change of 21% (23% among films), against a bar of 11% and 64% for predicting no change", "least_change_taken_as_resolved": "26%"}, "refractive index": {"bar": "missed, with an error in a change of 4.1% among films, against a bar of 3.5% and 19% for predicting no change", "least_change_taken_as_resolved": "7%"}, "dielectric constant κ": {"bar": "missed, with an error in a change of 37% (45% among films), against a bar of 15% and 90% for predicting no change", "least_change_taken_as_resolved": "57%"}, "Tauc gap": {"bar": "missed, with an error in a change of 23%, against a bar of 9% and 39% for predicting no change", "least_change_taken_as_resolved": "26%"}, "mean bond length": {"bar": "missed, with an error in a change of 2.7% among films, against a bar of 2% and 22% for predicting no change", "least_change_taken_as_resolved": "4%"}, "mean coordination number": {"bar": "missed, with an error in a change of 13% (15% among films), against a bar of 10% and 69% for predicting no change", "least_change_taken_as_resolved": "17%"}}}, "atoms_in_the_cell": {"Ba": 5, "O": 69, "Ta": 24, "Ti": 2}, "density_g_per_cm3": 7.176, "youngs_modulus_gpa": 90.981, "mean_coordination": 6.258, "mean_bond_length_angstrom": 2.17, "formation_energy_ev_per_atom": -3.127, "bulk_modulus_gpa": 72.181, "shear_modulus_gpa": 35.266, "failures": [], "structure_from_the_learned_potential": {"cubic_cell_side_angstrom": 11.449, "positions_angstrom": {"Ba": [[6.855, 10.389, 3.91], [2.352, 10.451, 5.591], [9.874, 1.216, 10.795], [1.568, 4.095, 0.948], [10.906, 5.395, 8.951]], "O": [[4.723, 2.99, 4.911], [3.038, 8.82, 3.333], [7.839, 9.669, 7.577], [1.615, 6.001, 10.403], [5.619, 10.932, 8.982], [5.206, 7.238, 2.628], [0.297, 8.493, 10.329], [10.762, 8.166, 2.709], [5.724, 4.409, 9.291], [9.781, 0.048, 6.808], [5.044, 9.669, 1.841], [8.517, 8.164, 3.652], [3.426, 1.185, 9.661], [6.52, 6.381, 0.35], [11.37, 0.58, 1.363], [5.619, 8.414, 5.219], [5.165, 8.442, 8.041], [3.016, 7.954, 6.385], [7.323, 8.726, 1.382], [2.911, 3.479, 8.904], [10.009, 8.88, 5.798], [7.281, 3.185, 6.253], [2.583, 6.333, 3.587], [6.277, 5.529, 4.485], [0.432, 2.973, 9.996], [8.643, 6.07, 2.166], [4.657, 0.478, 5.32], [9.314, 7.137, 11.403], [10.355, 10.354, 9.32], [9.372, 10.956, 3.138], [5.325, 9.138, 10.664], [4.695, 4.57, 2.332], [3.466, 11.041, 0.172], [0.76, 9.988, 3.53], [8.48, 5.006, 7.604], [9.733, 8.001, 8.6], [10.817, 5.797, 3.678], [10.272, 2.721, 6.011], [9.944, 9.526, 0.756], [11.263, 3.113, 3.555], [6.884, 3.749, 1.163], [5.621, 1.962, 11.082], [8.078, 9.582, 10.273], [3.876, 3.662, 11.343], [2.619, 9.089, 10.049], [6.285, 6.009, 7.002], [3.264, 2.574, 2.212], [2.04, 1.734, 4.681], [1.093, 2.084, 7.193], [5.483, 1.584, 2.634], [1.621, 9.204, 1.259], [5.156, 2.144, 7.88], [8.352, 4.859, 10.215], [1.485, 4.458, 5.42], [3.711, 7.458, 0.425], [2.721, 10.649, 8.294], [1.189, 6.769, 1.427], [0.903, 0.354, 9.726], [9.687, 4.009, 1.161], [9.022, 6.271, 5.536], [0.431, 9.598, 7.443], [8.762, 2.009, 8.502], [1.063, 6.244, 7.264], [3.954, 5.825, 5.622], [7.275, 0.78, 5.96], [7.086, 7.312, 9.266], [0.718, 7.606, 4.82], [8.485, 4.049, 4.151], [3.203, 0.051, 3.129]], "Ta": [[1.993, 6.41, 5.753], [4.899, 7.437, 6.497], [8.996, 8.014, 1.68], [0.708, 2.826, 5.34], [7.15, 5.534, 8.803], [5.098, 2.865, 1.294], [1.886, 7.57, 11.239], [3.255, 10.195, 1.884], [0.996, 9.987, 9.16], [1.656, 2.049, 8.975], [1.414, 7.968, 2.955], [10.028, 7.501, 4.545], [4.562, 5.847, 3.608], [7.957, 5.139, 0.606], [5.52, 8.01, 0.816], [3.926, 10.662, 9.806], [7.596, 5.002, 5.704], [10.88, 10.53, 2.252], [4.592, 2.878, 9.691], [5.638, 1.854, 6.124], [6.66, 9.283, 9.048], [9.777, 9.702, 7.481], [8.838, 1.711, 6.753], [9.914, 4.33, 3.04]], "Ti": [[3.822, 1.755, 3.729], [9.719, 8.688, 10.289]]}}, "structure_relaxed_by_dft": {"cubic_cell_side_angstrom": 11.296, "positions_angstrom": {"Ba": [[6.275, 10.302, 3.592], [2.171, 10.389, 5.547], [9.368, 0.911, 10.324], [1.346, 3.391, 0.633], [10.916, 4.666, 8.281]], "O": [[4.634, 3.146, 4.645], [2.285, 8.694, 3.45], [7.714, 9.607, 7.57], [1.398, 5.396, 10.084], [5.507, 10.795, 8.994], [4.872, 6.755, 2.583], [0.145, 7.995, 10.119], [10.734, 8.216, 2.69], [5.713, 4.354, 9.057], [9.656, 0.214, 7.131], [4.496, 9.103, 1.839], [8.366, 8.247, 3.65], [3.426, 1.049, 9.681], [6.458, 6.257, 0.224], [10.417, 1.5, 1.368], [5.612, 8.424, 5.142], [5.165, 8.263, 8.022], [3.034, 7.925, 6.214], [6.952, 8.527, 1.434], [2.746, 3.11, 8.637], [9.899, 9.241, 5.432], [7.156, 3.252, 6.061], [2.479, 5.929, 3.64], [6.226, 5.498, 4.411], [0.304, 2.423, 9.491], [8.54, 6.121, 2.223], [4.593, 0.564, 5.178], [9.216, 7.264, 0.164], [10.113, 9.881, 9.242], [10.881, 0.818, 4.253], [5.164, 8.896, 10.572], [4.588, 4.208, 2.255], [3.224, 10.637, 0.205], [0.989, 10.826, 2.009], [8.437, 4.906, 7.433], [9.622, 7.738, 8.053], [10.936, 5.96, 3.456], [10.125, 2.826, 6.105], [9.214, 10.223, 1.88], [11.239, 3.325, 3.418], [6.944, 3.717, 1.052], [5.695, 1.872, 10.734], [8.009, 9.461, 10.326], [3.934, 3.624, 11.069], [2.522, 8.669, 9.768], [6.37, 6.079, 6.888], [3.35, 2.066, 1.768], [2.153, 1.917, 4.336], [1.177, 1.537, 6.833], [5.647, 1.526, 2.55], [1.67, 8.364, 1.147], [5.049, 2.115, 7.627], [8.464, 4.964, 10.024], [1.196, 4.323, 5.679], [3.652, 6.788, 0.034], [2.522, 10.603, 8.237], [1.15, 6.031, 1.237], [0.802, 0.002, 9.87], [9.725, 4.171, 1.05], [9.103, 6.297, 5.429], [0.371, 9.453, 7.304], [8.302, 2.214, 8.403], [1.296, 6.347, 7.497], [3.914, 5.677, 5.72], [7.204, 0.845, 5.752], [7.364, 7.312, 9.211], [0.661, 7.457, 4.967], [8.526, 4.068, 4.068], [3.424, 11.103, 3.203]], "Ta": [[1.959, 6.27, 5.857], [4.878, 7.397, 6.385], [8.731, 8.309, 1.764], [0.593, 2.6, 5.15], [7.159, 5.487, 8.67], [5.207, 2.703, 1.122], [1.781, 6.963, 10.884], [2.765, 9.888, 1.931], [0.878, 9.585, 9.098], [1.689, 1.495, 8.673], [1.22, 7.227, 2.769], [9.995, 7.622, 4.473], [4.436, 5.321, 3.693], [7.999, 5.185, 0.587], [5.182, 7.591, 0.833], [3.799, 10.334, 9.755], [7.628, 5.034, 5.564], [10.64, 0.142, 2.516], [4.51, 2.813, 9.455], [5.562, 1.981, 5.88], [6.57, 9.19, 9.076], [9.621, 9.591, 7.272], [8.646, 1.778, 6.705], [9.883, 4.523, 2.894]], "Ti": [[3.785, 1.623, 3.472], [9.38, 8.166, 9.812]]}}, "run_times": ["melt and quench on the learned potential PET-MAD-S 1.6 (with VASP's single points, to correct its pressure), 6 runs (100 to 103 atoms): 7,973 to 13,370 s each on 4 vCPUs (AMD EPYC).", "r²SCAN+rVV10 relaxation in VASP, 6 runs (100 to 103 atoms): 674 to 5,387 s each on 16 vCPUs (AMD EPYC, Intel Xeon).", "r²SCAN response to a field in VASP, 3 runs (100 to 103 atoms): 1,494 to 4,579 s each on 16 vCPUs (AMD EPYC, Intel Xeon).", "r²SCAN+rVV10 force constants in VASP, 3 runs (100 to 103 atoms): 963 to 1,302 s each on 16 vCPUs (AMD EPYC).", "r²SCAN+rVV10 elastic constants in VASP, 5 runs (100 to 103 atoms): 1,063 to 1,698 s each on 16 vCPUs (AMD EPYC, Intel Xeon).", "HSE06 levels in VASP, 3 runs (100 to 103 atoms): 345 to 603 s each on 16 vCPUs (AMD EPYC).", "r²SCAN optical spectrum in VASP, 3 runs (100 to 103 atoms): 1,007 to 1,319 s each on 16 vCPUs (AMD EPYC, Intel Xeon)."]}